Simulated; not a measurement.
{"material": "amorphous Ge₂₄Se₆₂Te₁₄", "family": "infrared chalcogenide glasses", "design": {"base": "Se", "second": "Te", "second_percent": 14, "third": "Ge", "third_percent": 24, "fourth": null, "fourth_percent": 0}, "nominal_atomic_percent": {"Ge": 24.0, "Se": 62.0, "Te": 14.0}, "method": "One cell of this glass, which learned potentials quenched from the melt and DFT then relaxed. One cell's values scatter about the glass's. The melts were cooled under a load, which was chosen to bring six trial glasses near their measured densities. So fast a quench leaves more disorder than a real glass has, and the composition may really crystallise or unmix. VASP then calculated the cells in r²SCAN+rVV10 at one k-point, without spin. A cell counts as relaxed if no force is over 0.15 eV/Å. A learned potential proposes how the ions follow a strain or a field, and directions in which it slides are pinned. That can leave one cell's modulus a fifth too high. The moduli are Voigt's averages, an upper bound. Neighbours are counted within 0.4 Å of the sum of their covalent radii but not across four-membered rings, and their means are over the atoms. The mean bond length averages each kind of bond's median. The formation energy is from the elements' crystals and molecules, whose runs had their own cutoff and k-meshes, with no correction. The electrons' responses are plain r²SCAN's. The spectrum is of independent electrons on a finer mesh, with the empty bands raised by HSE06's shift. Tauc's line is fitted where α is 100,000 to 400,000 per cm. The index is at 1550 nm, from that spectrum alone. The index leaves out the defects' absorption, below the Tauc gap or under 0.25 eV in r²SCAN. A nearly gapless cell's index can be a fifth from the others'.", "check_against_measurements": {"summary": "Against measurements on chalcogenide films and glasses, this method's mean error, and its root-mean-square error in a change, were: density 3% low and 4% (32 cases, and 1 with no value); Young's modulus 14% low and 20% (32 cases); index 7% high and 11% (18 cases); dielectric constant κ 4% high and 24% (8 cases, and 2 with no value); Tauc gap 22% low and 29% (27 cases). Over amorphous materials of all sorts, they were 1% high and 2% for 50 bond lengths, and 1% high and 13% for 53 coordination numbers. Between like materials the Tauc gap did no better than predicting no change. There were too few cases to judge dielectric constant κ. No formation energy or thermal conductivity was compared.", "properties": {"density": {"bar": "met", "least_change_taken_as_resolved": "10%"}, "Young's modulus": {"bar": "missed, with an error in a change of 20%, against a bar of 13% and 44% for predicting no change", "least_change_taken_as_resolved": "22%"}, "refractive index": {"bar": "missed, with an error in a change of 11%, against a bar of 3.5% and 22% for predicting no change", "least_change_taken_as_resolved": "13%"}, "mean bond length": {"bar": "missed, with an error in a change of 2.7% among films, against a bar of 2% and 22% for predicting no change", "least_change_taken_as_resolved": "4%"}, "mean coordination number": {"bar": "missed, with an error in a change of 13% (15% among films), against a bar of 10% and 69% for predicting no change", "least_change_taken_as_resolved": "17%"}}, "failed": {"Tauc gap, between like materials": "an error in a change of 29%, against a bar of 9% and 24% for predicting no change"}}, "atoms_in_the_cell": {"Ge": 24, "Se": 62, "Te": 14}, "density_g_per_cm3": 4.43, "youngs_modulus_gpa": 15.459, "mean_coordination": 2.48, "mean_bond_length_angstrom": 2.426, "formation_energy_ev_per_atom": -0.123, "static_dielectric_constant": 9.311, "refractive_index": 2.651, "tauc_gap_ev": 1.489, "bulk_modulus_gpa": 12.6, "shear_modulus_gpa": 5.966, "electronic_dielectric_constant": 6.923, "hse06_gap_between_levels_at_gamma_ev": 1.443, "failures": [], "structure_from_the_learned_potential": {"cubic_cell_side_angstrom": 14.686, "positions_angstrom": {"Ge": [[5.167, 9.33, 10.245], [0.204, 14.654, 5.539], [2.187, 13.851, 14.571], [5.317, 9.446, 2.087], [8.026, 8.708, 1.073], [10.453, 9.493, 10.485], [12.833, 14.571, 9.216], [9.57, 9.033, 7.046], [14.675, 12.666, 2.538], [2.514, 10.969, 0.599], [10.631, 8.319, 3.674], [4.762, 12.026, 8.338], [10.976, 2.042, 0.005], [12.065, 13.761, 4.907], [8.079, 0.205, 0.349], [9.449, 6.162, 6.319], [4.912, 1.603, 13.968], [3.107, 4.163, 1.188], [8.608, 0.487, 4.148], [7.375, 2.452, 11.096], [8.072, 3.144, 5.416], [1.783, 5.99, 12.985], [10.405, 1.896, 11.016], [7.411, 8.109, 11.917]], "Se": [[0.098, 14.395, 0.912], [4.435, 13.156, 6.274], [2.087, 8.297, 6.806], [6.699, 10.363, 11.788], [9.943, 13.493, 14.511], [12.675, 8.627, 10.465], [2.015, 11.922, 13.161], [10.395, 5.402, 0.274], [9.2, 7.491, 10.479], [9.215, 3.957, 11.014], [1.66, 1.516, 6.529], [5.56, 7.062, 10.794], [0.303, 14.621, 9.942], [2.277, 6.291, 10.66], [10.003, 10.734, 12.507], [5.672, 9.883, 7.991], [0.299, 4.143, 13.111], [10.349, 9.0, 1.42], [4.792, 2.47, 1.507], [6.287, 2.433, 8.968], [9.856, 6.081, 3.949], [8.591, 0.413, 11.387], [6.734, 7.677, 2.776], [3.65, 8.889, 0.469], [6.383, 4.66, 4.689], [0.625, 8.069, 13.357], [11.22, 7.34, 7.343], [3.12, 5.381, 3.272], [7.662, 7.618, 6.862], [2.668, 11.885, 9.502], [9.634, 2.553, 3.709], [11.394, 1.738, 8.835], [0.472, 10.498, 1.719], [11.26, 0.063, 1.318], [9.712, 10.11, 4.92], [2.832, 9.705, 10.469], [12.965, 8.616, 4.075], [8.649, 2.471, 14.634], [11.555, 13.11, 10.561], [13.361, 13.333, 6.976], [3.828, 5.625, 14.123], [9.231, 4.033, 7.281], [6.304, 13.257, 9.635], [0.261, 2.998, 9.899], [1.462, 13.048, 4.385], [9.855, 13.723, 5.603], [12.465, 12.107, 3.265], [6.945, 10.821, 1.029], [11.947, 3.852, 1.182], [9.818, 10.804, 8.592], [1.596, 5.97, 6.785], [3.63, 12.858, 1.515], [4.094, 10.186, 3.965], [14.665, 9.231, 7.09], [13.173, 1.101, 4.313], [7.559, 7.102, 14.045], [7.096, 1.047, 5.886], [12.143, 1.841, 12.611], [6.155, 14.287, 13.765], [7.226, 14.268, 2.477], [2.753, 0.987, 13.167], [5.735, 3.363, 12.584]], "Te": [[13.534, 7.292, 0.277], [14.368, 2.852, 7.427], [13.674, 12.569, 11.973], [5.962, 11.684, 4.921], [13.972, 6.279, 4.044], [14.248, 10.349, 9.432], [11.635, 6.568, 13.078], [0.645, 3.463, 0.898], [12.261, 10.813, 13.686], [1.536, 7.279, 2.691], [3.638, 4.834, 7.881], [4.474, 3.329, 5.756], [14.563, 5.527, 10.206], [4.729, 0.585, 9.73]]}}, "structure_relaxed_by_dft": {"cubic_cell_side_angstrom": 14.672, "positions_angstrom": {"Ge": [[5.09, 9.356, 10.331], [0.117, 14.565, 5.552], [2.187, 13.851, 14.604], [5.368, 9.5, 2.122], [8.07, 8.669, 1.078], [10.442, 9.497, 10.443], [12.852, 14.585, 9.191], [9.526, 9.04, 7.025], [14.613, 12.621, 2.542], [2.487, 10.941, 0.61], [10.627, 8.253, 3.655], [4.636, 12.046, 8.433], [10.979, 1.991, 0.027], [11.964, 13.605, 4.939], [8.076, 0.173, 0.3], [9.322, 6.165, 6.29], [4.916, 1.61, 13.96], [3.202, 4.23, 1.185], [8.552, 0.396, 4.131], [7.37, 2.427, 11.048], [8.031, 3.106, 5.335], [1.841, 6.045, 12.959], [10.434, 1.889, 10.984], [7.402, 8.109, 11.941]], "Se": [[0.088, 14.401, 0.95], [4.418, 13.23, 6.364], [2.283, 8.434, 6.82], [6.636, 10.351, 11.898], [9.927, 13.43, 14.447], [12.627, 8.554, 10.399], [2.078, 11.936, 13.147], [10.48, 5.373, 0.396], [9.169, 7.505, 10.462], [9.217, 3.942, 10.985], [1.619, 1.481, 6.424], [5.568, 7.076, 10.779], [0.364, 0.021, 9.814], [2.386, 6.339, 10.644], [10.03, 10.747, 12.463], [5.66, 9.953, 8.09], [0.383, 4.177, 13.089], [10.416, 8.879, 1.38], [4.86, 2.494, 1.508], [6.242, 2.382, 8.93], [9.793, 6.027, 3.928], [8.616, 0.397, 11.302], [6.75, 7.691, 2.8], [3.641, 8.866, 0.586], [6.385, 4.591, 4.464], [0.662, 8.106, 13.359], [11.102, 7.28, 7.387], [3.116, 5.437, 3.295], [7.566, 7.676, 6.806], [2.515, 11.873, 9.574], [9.66, 2.42, 3.712], [11.437, 1.773, 8.802], [0.377, 10.479, 1.621], [11.231, 14.646, 1.307], [9.718, 10.074, 4.87], [2.73, 9.646, 10.475], [12.909, 8.441, 4.247], [8.653, 2.446, 14.612], [11.592, 13.174, 10.588], [13.296, 13.205, 6.994], [3.903, 5.664, 14.088], [9.056, 4.037, 7.259], [6.051, 13.271, 9.886], [0.25, 3.149, 9.784], [1.411, 12.984, 4.391], [9.75, 13.638, 5.645], [12.424, 11.978, 3.279], [7.047, 10.824, 1.068], [11.989, 3.756, 1.245], [9.815, 10.83, 8.545], [1.77, 6.092, 6.717], [3.601, 12.823, 1.573], [4.179, 10.273, 4.015], [0.158, 9.328, 7.028], [13.038, 0.973, 4.33], [7.486, 7.079, 14.063], [6.996, 1.037, 5.823], [12.146, 1.819, 12.618], [6.127, 14.266, 13.72], [7.196, 14.201, 2.418], [2.737, 1.004, 13.19], [5.74, 3.347, 12.547]], "Te": [[13.594, 7.211, 0.283], [14.562, 3.136, 7.23], [13.75, 12.588, 11.923], [5.995, 11.8, 5.028], [13.792, 6.07, 3.881], [14.287, 10.248, 9.434], [11.601, 6.544, 13.115], [0.739, 3.56, 0.877], [12.3, 10.778, 13.609], [1.427, 7.234, 2.735], [3.737, 4.878, 7.827], [4.506, 3.37, 5.701], [14.657, 5.67, 10.064], [4.588, 0.685, 9.833]]}}, "run_times": ["melt and quench on a learned NEP in LAMMPS, and an anneal on PET-MAD-S 1.6, 6 runs (100 atoms): 828 to 1,221 s each on 4 vCPUs (AMD EPYC).", "r²SCAN+rVV10 relaxation in VASP, 6 runs (100 atoms): 412 to 2,115 s each on 16 vCPUs (AMD EPYC, Intel Xeon).", "r²SCAN response to a field in VASP, 4 runs (100 atoms): 1,185 to 5,133 s each on 16 vCPUs (AMD EPYC, Intel Xeon).", "r²SCAN+rVV10 force constants in VASP, 4 runs (100 atoms): 612 to 898 s each on 16 vCPUs (AMD EPYC).", "r²SCAN+rVV10 elastic constants in VASP, 6 runs (100 atoms): 735 to 1,436 s each on 16 vCPUs (AMD EPYC, Intel Xeon).", "HSE06 levels in VASP, 4 runs (100 atoms): 210 to 257 s each on 16 vCPUs (AMD EPYC).", "r²SCAN optical spectrum in VASP, 4 runs (100 atoms): 388 to 831 s each on 16 vCPUs (AMD EPYC, Intel Xeon)."]}